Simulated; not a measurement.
{"step": "Mo(N(CH3)2)4* → Mo(N(CH3)2)3* + N(CH3)2*", "covered_by": "C*, 12 in the cell, or 7.2 a nm²", "face": "Mo(321)", "about": "Part of a network of reactions for the thermal atomic layer deposition of Mo on itself. The slab was cut from the crystal at rev-vdW-DF2's lattice (a = 3.149 Å), and is 8.2 Å thick, with its lowest 45% of atoms held. It has narrow (110) terraces, between close-packed steps. In rev-vdW-DF2's tests of this slab with Cl, CO and an adatom, a finer k-mesh than the energies' moved an energy of adsorption by up to 0.02 eV (0.9%), a wider cell (where the site was the same) by 0.010 eV (0.5%), and more held layers by 0.007 eV (0.4%), where the percentages are of those energies' mean size.", "method": "Plane-wave PAW DFT in our DFT code. rev-vdW-DF2 made the structures and vibrations, from starts that learned potentials proposed, and r²SCAN+rVV10, optB88-vdW and RPBE are single points on those structures. optB88-vdW is close kin to rev-vdW-DF2, so their agreement shows little. RPBE has no dispersion, so it binds large fragments too weakly, to the slab and to each other. A star marks what is adsorbed. Energies are electronic, with no zero-point energy unless they say so. PET-MAD ran with D3 dispersion. The slab is Mo99, with its lowest 45 atoms held, in a cell of 1.67 nm² by 27.5 Å, with a dipole correction. Its k-mesh is 2×2 shifted for structures and 2×2 shifted for energies, which are extrapolated from a Gaussian smearing of 0.2 eV. Each energy had a search for lower electronic states. rev-vdW-DF2's also tested for a magnet, and the other methods have spin only where it found one. In a bond or a structure the slab's atoms are marked (s) and the layer's (l), and z is from the slab's highest atom under the layer alone. Atoms count as bonded within 1.22 times the sum of their covalent radii plus 0.1 Å, and hollows of different stacking aren't told apart. Wavenumbers are with the slab held still, so by the reduced mass the stretch of a bond to one of its atoms is too low, by up to about half where that atom is much the lighter. The layer is held still too, so the stretch of a heavy atom's bond to one of its light atoms can be several times too low. The layer's copies are spectators, and whatever the equation names is added to them. Every structure has that same count, which stay whole on the slab but are arranged anew, and its energy is taken against the layer alone, as its own search arranged it, which needn't be the lowest way. What is added can squeeze the spectators into the rest of a small cell, which can cost more than on a wide face at this coverage. Only a metal atom that is added, bare or in a complex, may bond to spectators, and not if one of its ligands is their like. Any other bond to one counts as another species, and so as another step. Whether such a layer would form, or last at a process's temperature, isn't tested here. Each reactant and product is at its lowest found, in a cell of its own with the whole layer. But Mo(N(CH3)2)4* was sought by landing the free molecule, so a lower form may lie behind a barrier. A path may pass through such a form, and the values still count from the given one.", "the_layer_alone_in_rev-vdW-DF2": {"copies_by_their_bonds": {"C to 5 Mo": 9, "C to 4 Mo": 2, "C to 6 Mo": 1}, "it_rebuilds_the_face": "It moves atoms of the slab by up to about 1.2 Å."}, "search": "The learned potential PET-MAD began 18 scans and 40 guesses with the bonds half made, tried tops in 64 further arrangements of the spectators, and refined the lowest. Another search began from a low pose of Mo(N(CH3)2)4* that DFT had relaxed. DFT tried only the lowest few paths, and a lower one may exist. Moves between sites, of the spectators too, are taken to be faster than the step.", "known_errors": ["Against 15 barriers of small molecules on Ru, Rh, Ir and NiAl, derived from measurements (three are those of functionals that match molecular beams, one of them RPBE), the mean absolute error was 0.41 eV (46% of the mean size) in rev-vdW-DF2, 0.50 (55%) in r²SCAN+rVV10, 0.35 (39%) in optB88-vdW and 0.16 (18%) in RPBE. On average rev-vdW-DF2 put the 7 from the gas 0.56 eV (77%) too low, the 5 splittings on the surface 0.29 eV (31%) too low and the 3 recombinations 0.28 eV (22%) too high. In rev-vdW-DF2, 29 differences between them of over 0.2 eV (0.87 on average) were 58% off, and 86% had the right sign. So rev-vdW-DF2 missed our pass mark (0.2 eV and 25%, with differences under 50% off and 85% right in sign). RPBE met it. Trends between faces are barely tested. No measured case had a halogen, a precursor or a large ligand, or was on Mo or a silicide.", "In all 26 whole reactions that were checked against tabulated enthalpies (of metal halides, carbonyls and RuO₄), all four methods put the way from the gaseous precursor to the film too far uphill, by a mean 1.6 to 1.9 eV a molecule (47% to 57% of the mean size). Their spread doesn't show this error, and how it's shared among the steps is unknown.", "That check is of clean faces. Among spectators only two values were checked, water's binding among O on Ru and CO's barrier to burning among O on Rh (with 0.44 of a layer, against the measured 0.5), and the mean absolute error was 0.18 eV (20% of the mean size) in rev-vdW-DF2, 0.33 (37%) in r²SCAN+rVV10, 0.18 (21%) in optB88-vdW and 0.27 (30%) in RPBE. These are too few for a pass.", "A lower arrangement may exist. A fragment that is no step's reactant has seldom had such a start.", "Of 161 random states and tops on covered faces, a search twice as long from another seed found one lower by over 0.1 eV for 29 (18%), by 1.12 eV at most, and only a higher one for 25. It found one for 1 of the 2 that had none.", "In 14 random cases with no spin in the narrower cells, VASP's r²SCAN+rVV10 gave the saddles' heights over their two ends within 0.008 eV of this program's on average (1.0% of their mean size), and 0.04 eV at worst."], "outcome": "The top is a saddle that was converged on DFT's forces, with a negative curvature along its mode. DFT relaxations from its two sides gave the structures before and after it. Those could stop at 0.05 eV/Å, so either may be a shelf and no true minimum.", "top_above_the_reactants_eV": {"covered": {"rev-vdW-DF2": 0.14, "r²SCAN+rVV10": 0.15, "optB88-vdW": 0.13, "RPBE": -0.08, "range": "0.23 eV, 184% of their mean size (0.02 eV without RPBE)"}}, "top_above_the_free_molecule_eV": {"covered": {"rev-vdW-DF2": -4.39, "r²SCAN+rVV10": -4.79, "optB88-vdW": -4.52, "RPBE": -1.53, "range": "3.26 eV, 86% of their mean size (0.40 eV without RPBE)", "signs": "agree"}}, "top_above_the_products_eV": {"covered": {"rev-vdW-DF2": 3.03, "r²SCAN+rVV10": 2.93, "optB88-vdW": 2.89, "RPBE": 2.85, "range": "0.18 eV, 6% of their mean size (0.14 eV without RPBE)"}}, "reaction_energy_eV": {"covered": {"rev-vdW-DF2": -2.89, "r²SCAN+rVV10": -2.78, "optB88-vdW": -2.76, "RPBE": -2.93, "range": "0.17 eV, 6% of their mean size (0.13 eV without RPBE)", "signs": "agree"}}, "entrance": "PET-MAD pressed the molecule through the layer onto the slab and lifted it off in several ways, and DFT relaxed only the highest point of the lowest one or two, with the height of its centre held and springs that keep its bonds from stretching far, which can raise it. A point whose layer then moved by over 0.8 Å is passed over, so the easiest way in may be lower. It lay 3.3 Å from the slab, and at -1.26 eV against the free molecule in rev-vdW-DF2. So no clear barrier over the gas was seen, but the potential may hide one further in.", "rates": {"about": "By transition-state theory, at kT/h over the highest in free energy of the top and the two sides, with no tunnelling, diffusion or count of equivalent paths. Where two fragments meet, a constant is per site, and is to be multiplied by both coverages. The adsorbate's atoms vibrate harmonically on a rigid slab, with imaginary modes and those under 50 cm⁻¹ raised to that, which understates the entropy of what is loosely bound. They leave out the layer's own vibrations and the entropy of its arrangements.", "°C": [200, 300, 400], "forward": {"rev-vdW-DF2_zero_point_change_to_the_top_eV": -0.04, "rev-vdW-DF2_prefactor_over_the_top_at_300_°C_per_s": "1.1e+13", "log10_rate_constant_per_s": {"rev-vdW-DF2": [11.9, 12.2, 12.3], "r²SCAN+rVV10": [11.8, 12.1, 12.3], "optB88-vdW": [12.0, 12.2, 12.4], "RPBE": [13.0, 13.1, 13.1], "range": [1.2, 1.0, 0.8], "range_without_RPBE": [0.2, 0.1, 0.1]}}, "backward": {"rev-vdW-DF2_zero_point_change_to_the_top_eV": -0.01, "rev-vdW-DF2_prefactor_over_the_top_at_300_°C_per_s": "1.7e+13", "log10_rate_constant_per_s": {"rev-vdW-DF2": [-19.0, -13.3, -9.4], "r²SCAN+rVV10": [-17.9, -12.4, -8.6], "optB88-vdW": [-17.5, -12.1, -8.3], "RPBE": [-18.3, -12.7, -8.8], "range": [1.5, 1.2, 1.1], "range_without_RPBE": [1.5, 1.2, 1.1]}}, "from_the_gas": {"about": "Of an ideal gas that is trapped at every collision, and then either leaves or takes this step, on 15 sites a nm². It assumes a free way to where the path begins, which may be a ready hole in the layer, so the real chance may be orders of magnitude lower.", "collisions_per_site_and_s_at_10_Pa": [4900.0, 4400.0, 4100.0], "log10_chance_per_collision_if_the_way_in_is_free": {"rev-vdW-DF2": [0.0, 0.0, 0.0], "r²SCAN+rVV10": [0.0, 0.0, 0.0], "optB88-vdW": [0.0, 0.0, 0.0], "RPBE": [0.0, 0.0, 0.0], "range": [0.0, 0.0, 0.0], "range_without_RPBE": [0.0, 0.0, 0.0]}}}, "in_rev-vdW-DF2": {"apart": {"Mo(N(CH3)2)4*": "Mo to 3 Mo; N to 1 Mo (×2); Mo to a spectator's C", "Mo(N(CH3)2)3*": "Mo to 5 Mo; N to 1 Mo (×2); Mo to a spectator's C (×2)", "N(CH3)2*": "N to 2 Mo"}, "along_the_path": {"before": {"eV_against_the_top_on_the_structures_mesh": -0.2, "parting_Mo1–N24_Å": 2.35, "bonded": "Mo to 2 Mo; N to 1 Mo (×2); Mo to a spectator's C"}, "top": {"eV_against_the_top_on_the_structures_mesh": 0.0, "parting_Mo1–N24_Å": 3.19, "bonded": "Mo to 2 Mo; N to 1 Mo (×2); Mo to a spectator's C"}, "after": {"eV_against_the_top_on_the_structures_mesh": -0.82, "parting_Mo1–N24_Å": 4.99, "bonded": "Mo to 2 Mo; N to 1 Mo; N to 2 Mo; Mo to a spectator's C"}}, "at_the_top": {"bonds_to_the_slab_Å": {"Mo1–Mo(s)": [2.7, 2.82], "N6–Mo(s)": [2.14], "N24–Mo(s)": [2.01]}, "own_bonds_Å": {"Mo1–N6": 2.15, "C2–N6": 1.47, "N6–C7": 1.48, "Mo1–N15": 1.96, "C11–N15": 1.46, "N15–C16": 1.45, "C20–N24": 1.46, "N24–C25": 1.46, "Mo1–N33": 2.02, "C29–N33": 1.46, "N33–C34": 1.45}, "bader_charge_e": -0.1, "bader_charges_e": {"Mo1": 1.53, "C2": 0.32, "N6": -1.08, "C7": 0.31, "C11": 0.3, "N15": -1.04, "C16": 0.33, "C20": 0.32, "N24": -1.08, "C25": 0.32, "C29": 0.33, "N33": -1.06, "C34": 0.33}, "work_function_eV": {"the_layer_alone": 4.58, "with_it": 3.4}, "wavenumbers_cm-1": "29i 47 59 68 84 86 109 113 126 139 142 151 162 168 183 188 198 208 219 230 251 256 262 277 282 287 300 308 321 326 343 348 373 395 463 501 512 527 544 887 900 905 928 1009 1021 1022 1025 1038 1051 1052 1064 1085 1088 1095 1111 1122 1124 1127 1134 1197 1201 1210 1216 1371 1373 1374 1379 1388 1391 1393 1398 1402 1407 1407 1410 1415 1416 1422 1424 1426 1426 1439 1442 1445 1447 1456 1461 2833 2844 2858 2858 2868 2872 2883 2887 2890 2894 2907 2920 2930 2936 2939 2940 2946 2959 2977 2993 3008 3015 3017 3049", "to_the_nearest_spectators_Å": ["Mo1–C(l) 2.11", "H37–C(l) 2.43", "H26–C(l) 2.57"], "structure_Å": "Mo1 0.00 0.00 1.90; C2 -2.99 -0.45 2.64; H3 -3.17 0.41 1.98; H4 -2.91 -0.10 3.69; H5 -3.86 -1.12 2.55; N6 -1.77 -1.17 2.24; C7 -1.66 -2.39 3.06; H8 -0.82 -3.01 2.73; H9 -1.55 -2.15 4.13; H10 -2.59 -2.98 2.95; C11 1.04 -1.10 4.17; H12 0.77 -2.05 4.67; H13 0.21 -0.40 4.39; H14 1.96 -0.71 4.63; N15 1.19 -1.32 2.73; C16 2.06 -2.44 2.46; H17 1.99 -2.74 1.41; H18 1.77 -3.31 3.08; H19 3.12 -2.20 2.68; C20 3.66 0.96 2.91; H21 3.92 -0.08 2.66; H22 4.60 1.53 3.01; H23 3.16 0.98 3.89; N24 2.80 1.54 1.87; C25 2.48 2.93 2.17; H26 3.34 3.59 1.96; H27 2.20 3.05 3.23; H28 1.63 3.27 1.55; C29 -0.07 2.08 4.06; H30 0.90 1.60 4.24; H31 -0.75 1.81 4.89; H32 0.08 3.17 4.11; N33 -0.64 1.71 2.77; C34 -1.76 2.57 2.49; H35 -2.51 2.56 3.31; H36 -1.43 3.62 2.36; H37 -2.28 2.27 1.57; Mo(s) -1.29 -1.65 0.21; Mo(s) 1.19 -0.98 -0.47; Mo(s) 3.27 0.92 0.01; C(l) -0.34 0.59 -0.10; C(l) -3.37 2.97 -0.49; C(l) 4.32 3.14 -0.37"}}, "notes": ["On the clean face's lowest proposed path DFT found no saddle, as it only falls towards the products, so there is no top to compare.", "Some of the clean face's values are from a cell of another width.", "Where a top lies below the reactants or the products, the barrier is only the rise to the higher of those."], "doubts": ["Some of these results are doubtful; see the notes after them."], "notes_on_the_results": {"doubts": ["Mo(N(CH3)2)4*, with the layer, moves an atom of the slab by about 1.16 Å, so it doesn't simply lie on the face as that was cut.", "In rev-vdW-DF2 1 of 5 starts of Mo(N(CH3)2)4* didn't stay as they were. The lowest of those became Mo(N(CH3)2)3* + N(CH3)2*, 0.45 eV above the given state, which may be short-lived.", "Mo(N(CH3)2)3*, with the layer, moves an atom of the slab by about 1.37 Å, so it doesn't simply lie on the face as that was cut.", "N(CH3)2*, with the layer, moves an atom of the slab by about 1.3 Å, so it doesn't simply lie on the face as that was cut.", "The top, with the layer, moves an atom of the slab by about 1.17 Å, so it doesn't simply lie on the face as that was cut."]}, "run_times": ["a search for a fragment's layers with the learned potential PET-MAD (126 atoms): 3,997 s on 16 vCPUs (AMD EPYC).", "anneals by molecular dynamics, and relaxations with a learned potential, and not DFT (111 atoms): 139 s on one shared H100.", "relaxations with a learned potential, and not DFT (111 atoms): 2 s on one shared H100.", "rev-vdW-DF2 relaxation of a slab in our DFT code, 5 runs (111 atoms): 242 to 338 s each on 16 vCPUs (AMD EPYC, Intel Xeon).", "rev-vdW-DF2 single point on a slab in our DFT code, with a search for lower electronic states, 4 runs (111 to 148 atoms): 67 to 938 s each on 16 vCPUs (AMD EPYC, Intel Xeon).", "a search for a fragment's poses with the learned potential PET-MAD (136 atoms): 3,778 s on 16 vCPUs (Intel Xeon).", "a search for a step's saddles with the learned potential PET-MAD, 3 runs (136 to 148 atoms): 1,074 to 4,349 s each on 16 vCPUs (AMD EPYC, Intel Xeon).", "a search for a fragment's poses among spectators with the learned potential PET-MAD (148 atoms): 2,730 s on 16 vCPUs (Intel Xeon).", "rev-vdW-DF2 search for a saddle and its ends in our DFT code, with the learned potential PET-MAD choosing the steps, 2 runs (148 atoms): 2,808 to 4,372 s each on 16 vCPUs (AMD EPYC, Intel Xeon).", "r²SCAN+rVV10 single point on a slab in our DFT code, with a search for lower electronic states, 2 runs (111 to 148 atoms): 398 to 667 s each on 16 vCPUs (AMD EPYC, Intel Xeon).", "optB88-vdW single point on a slab in our DFT code, with a search for lower electronic states, 2 runs (111 to 148 atoms): 74 to 90 s each on 16 vCPUs (AMD EPYC, Intel Xeon).", "RPBE single point on a slab in our DFT code, with a search for lower electronic states, 2 runs (111 to 148 atoms): 51 to 79 s each on 16 vCPUs (AMD EPYC).", "rev-vdW-DF2 force constants of an adsorbate by finite differences in our DFT code, 7 runs (148 atoms): 1,131 to 2,244 s each on 16 vCPUs (AMD EPYC, Intel Xeon)."]}